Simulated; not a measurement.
{"formula": "Ba5Si2Te", "space_group": "I4/mcm", "property": "plasma frequency and Fermi velocity", "method": {"name": "r²SCAN", "program": "The DFT code and BoltzTraP2 26.3.1", "known_error": "In our tests on 28 metals, its plasma frequencies missed the measured ones by 13% in the median and were mostly too high, most of all in the magnets Fe and FeSn, at 1.7 and 2.6 times the measured."}, "notes": ["BoltzTraP2 interpolated the bands from 288 irreducible k-points. The sums over the Fermi surface are at 300 K, without spin–orbit coupling. The plasma frequency is Drude's, unscreened. All electrons are taken to have one mean free path λ, which isn't calculated. Correlations that make electrons heavier are left out.", "These are the figures of the magnetic order that is given, and can change much with that order."], "caution": "The crystal's structure or ground state is in some doubt; see the notes after the results.", "structure": {"cell": {"a": 8.776, "c": 16.099}, "sites": [["Ba", "4c", 0, 0, 0], ["Ba", "16l", 0.1707, 0.6707, 0.1399], ["Si", "8h", 0.3956, 0.8956, 0], ["Te", "4a", 0, 0, 0.25]], "relaxed_in": "r²SCAN", "starting_structure": "a calculated one from the Alexandria database"}, "values": {"plasma_frequency_eV": 1.34, "rms_fermi_velocity_1e5_m_per_s": 2.05, "resistivity_times_mean_free_path_1e-16_ohm_m2": 61.3, "lowest_plasma_frequency_eV": 1.29, "highest_plasma_frequency_eV": 1.43, "resistivity_times_mean_free_path_along_best_axis_1e-16_ohm_m2": 50.3, "resistivity_times_mean_free_path_along_worst_axis_1e-16_ohm_m2": 68.8, "spin_polarisation_of_current_percent": -1}, "ground_state": {"method": "r²SCAN", "program": "dft", "energy_above_hull_meV_per_atom": 78, "magnetic_order": "ferromagnetic"}, "notes_on_the_results": {"notes": ["The plasma frequency is 1.29 eV in the ab plane and 1.43 along c, with a root mean square of 1.34.", "The resistivity times λ is 68.8 × 10⁻¹⁶ Ω m² in the ab plane and 50.3 along c, with a harmonic mean of 61.3.", "The mean plasma frequency is 0.94 eV for the majority spin and 0.95 eV for the minority spin, which add in squares. In these sums the two spins have 0.31 and 0.32 states per eV and atom, with root-mean-square velocities of 2.05 and 2.04 × 10⁵ m/s. With one relaxation time, the current's spin polarisation is 1%, in favour of the minority spin.", "The remaining notes are on the crystal's structure and ground state.", "DFT often gives a metal weak moments that the real one lacks, so this one's may not be real."]}, "run_times": {"this_property": ["r²SCAN single point with band energies, 7 runs (16 atoms, 147 k-points, spin-polarised): from 16 s (bands at 20 k-points) to 2.1 min (bands at 288 k-points) on 16 vCPUs, summing to 8.2 min.", "BoltzTraP2, band interpolation and Boltzmann transport, 4 runs (16 atoms): from 4 s (18 bands, 20 irreducible k-points) to 7 s (20 bands, 288 irreducible k-points) on 4 vCPUs (AMD EPYC), summing to 21 s.", "Together these used 2.2 vCPU-hours."]}}